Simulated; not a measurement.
{"formula": "NiSi64", "space_group": "P-43m", "property": "refractive index and optical absorption", "method": {"name": "r²SCAN by independent particles, moved to HSE06's gap, without excitons, local fields, phonons or spin–orbit coupling", "program": "dft", "known_error": "In our tests on 54 crystals with direct gaps over 1.2 eV, it missed the refractive index measured below the gap by 3% on average, while Abbe numbers were about a quarter too high, and absorption near the edge was often only half the measured."}, "notes": ["But for a few atoms, the crystal's cell is nearly 32 copies of a smaller one. The smaller cell's bands and phonon branches are folded into this one's zone, so a gap may be direct, or a state or mode lie at Γ, only by that folding.", "The onsets share the error of HSE06's gap. In our tests on eight compounds of Cr, Fe, Co or Ni without moments, HSE06's gap was always wider than the measured one, by 0.5 to 2.3 eV, about as much as it lay above plain r²SCAN's.", "The remaining notes are on the crystal's structure and ground state.", "In an intermetallic compound, boride, carbide or silicide of a transition metal, the gap in r²SCAN can be too wide as well as too narrow."], "caution": "Some of these results are doubtful; see the notes after them.", "values": {"refractive_index_at_long_wavelengths": 3.4, "electronic_permittivity": 11.6, "refractive_index_at_589_nm": 3.87, "abbe_number": null, "onset_of_direct_absorption_at_1_per_μm_eV": 1.77, "onset_above_band_gap_eV": 0.78, "onset_of_direct_absorption_at_10_per_μm_eV": 2.9, "direct_absorption_at_589_nm_per_μm": 2.3, "efficiency_of_an_ideal_solar_cell_0.5_μm_thick_by_direct_absorption_percent": 14.8}, "structure": {"cell": {"a": 10.888}, "sites": [["Ni", "1a", 0, 0, 0], ["Si", "4e", 0.1268, 0.1268, 0.1268], ["Si", "4e", 0.2513, 0.2513, 0.2513], ["Si", "4e", 0.625, 0.625, 0.625], ["Si", "4e", 0.7499, 0.7499, 0.7499], ["Si", "6f", 0.2493, 0, 0], ["Si", "6g", 0.2501, 0.5, 0.5], ["Si", "12h", 0.2496, 0.5, 0], ["Si", "12i", 0.125, 0.125, 0.6256], ["Si", "12i", 0.3753, 0.3753, 0.1247]], "relaxed_in": "r²SCAN", "starting_structure": "a calculated one from the Open Quantum Materials Database"}, "ground_state": {"method": "r²SCAN", "program": "dft", "energy_above_hull_meV_per_atom": 30, "magnetic_order": "none"}, "notes_on_the_results": {"notes": ["Every transition is moved up by 0.44 eV, which makes the least direct gap 0.99 eV, as in HSE06. That is also its band gap.", "The transition across r²SCAN's least direct gap, at Γ, is forbidden or nearly so: its Kane energy 2|p|²/m is under 0.01 eV. The first transition at that point whose mean Kane energy is 1 eV or more lies 1.43 eV higher.", "Direct absorption that is under 1 per μm, but can still matter in a thick piece, begins at the least direct gap of 0.99 eV.", "Up to 8 eV, the mean ε₂, smoothed, has a peak of 43 at 4.6 eV.", "Light of 589 nm lies above the direct gap, so the index there is the real part of a complex one, which we haven't tested and which can change fast with the wavelength. The index rises by 0.3589 from 656 to 486 nm, for an Abbe number of 8.0, which doesn't count, since the crystal absorbs at or near those wavelengths.", "Sunlight (AM1.5G) offers 48.6 mA/cm² above the band gap of 0.99 eV, of which a film 500 nm thick on a mirror, with no reflection at its front, absorbs 23.4. With only the radiative loss of a perfect absorber with that gap, a film's efficiency would be 14.8%."]}, "run_times": {"this_property": ["HSE06 single point (65 atoms, 4 k-points): 15 s on 32 vCPUs (AMD EPYC).", "r²SCAN single point with independent-particle optics, 2 runs (65 atoms, 32 k-points): 31 s (1 k-point for the optics, 94 empty bands) and 24 min (252 empty bands) on 16 vCPUs (AMD EPYC).", "Together these used 6.7 vCPU-hours."]}}